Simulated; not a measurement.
{"title": "HF replacing H on (*Ge)(*GeH)(*Si)SiH, with H₂O as the proton's relay, on Si₀.₅Ge₀.₅(100)-(2×1), with one H on each dimer atom, at site 2", "sort": "exchange of an end group", "process": "chemical etching, by neutral molecules or atoms in a vacuum, with no ions, light or solvent", "equation": "(*Ge)(*GeH)(*Si)SiH + HF(g) + H₂O(g) → (*Ge)(*GeH)(*Si)SiF + H₂(g) + H₂O(g)", "notation": "A star marks an atom that is bound to the rest of the solid, a dot a dangling bond, and (g) one molecule or atom in the gas.", "surface": "Si₀.₅Ge₀.₅(100)-(2×1), with one H on each dimer atom.", "molecules": ["HF, hydrogen fluoride", "H₂O, water"], "series": [{"series": "A molecule breaks one of a surface atom's bonds (the proton's relay: H₂O; the surface: Si₀.₅Ge₀.₅(100)-(2×1), with one H on each dimer atom; the site: 2; the bond: to H; the atom's end groups: H; the atom's bonds to the solid: 3)", "what_changes": "the etchant", "here": "HF"}, {"series": "A molecule breaks one of a surface atom's bonds (the etchant: HF; the surface: Si₀.₅Ge₀.₅(100)-(2×1), with one H on each dimer atom; the site: 2; the bond: to H; the atom's end groups: H; the atom's bonds to the solid: 3)", "what_changes": "the proton's relay", "here": "H₂O"}, {"series": "A molecule breaks one of a surface atom's bonds (the etchant: HF; the proton's relay: H₂O; the atom's end groups: H; the atom's bonds to the solid: 3; the kind of bond: an end group's)", "what_changes": "the surface and its site", "here": "Si₀.₅Ge₀.₅(100)-(2×1), with one H on each dimer atom; site 2; (*Ge)(*GeH)(*Si)SiH; bond to H"}], "method": {"slab": "The slab was cut from the bulk crystal, with 7 atomic layers and an H-capped back. The lowest 2 layers and their H are held. For this record DFT relaxed all but the 32 held atoms of the slab's 80 (Ge₂₈Si₂₈H₂₄), in a periodic cell of 11.07 by 11.07 Å at 90° (1.22 nm²) that is 27.5 Å high.", "dft": "Plane-wave PAW DFT, with a cutoff of 570 eV (around which the plane waves fade out), a 2×2 mesh of k-points shifted from Γ by 0.5 and 0.5 of a step, Gaussian smearing of 0.01 eV and a dipole correction. Each gas is one molecule in a box, at the same cutoff. Structures were converged on r²SCAN+rVV10's own forces, to 0.03 eV/Å unless a doubt says otherwise, by our optimiser, in which a learned potential only chooses the next point. Each energy is then a single point with a search for lower electronic states, magnetic ones included. The values in HSE06-D3(BJ), rev-vdW-DF2, RPBE and ωB97M-V are such single points on r²SCAN+rVV10's structures, and not those methods' own minima or saddles. RPBE has no dispersion term, so can put a state that dispersion binds, as it does a large adsorbed molecule, far too high.", "search": "Paths were searched with the potential PET-MAD (PET-MAD-S 1.6, learned from r²SCAN without spin), with D3(BJ) added. From 1 choice of reacting atoms it relaxed 179 poses with the bonds half made, tried to climb from 26 of them to saddles, and drove the bonds from 16 other starts, and found 42 paths, repeats included. 9 of the lowest paths were then tried in DFT. The record gives one that runs downhill from the gas if there is one, and otherwise the lowest, preferring those without side reactions. Each saddle has a negative curvature in DFT, and was followed down on both sides. A lower path, or another reaction altogether, may exist. Any barrier between the gas and the path's start wasn't searched for in DFT. Beside those counts, a second search from 40 new starts, with another learned potential, offered DFT two further paths. The lowest product was also sought by a second search, from new starts.", "clusters": "A value “on a cluster” is the slab's in ωB97M-V, plus the named method's less ωB97M-V's on H13FGe2OSi2, which is cut from each structure around the reacting atoms, with H on its 8 cut bonds. A gas is its own cluster. Those runs are the DFT code's, all-electron and scalar-relativistic, with the functionals in x2c-TZVPPall with added diffuse functions, and with no counterpoise correction. CCSD(T) is on restricted Hartree–Fock orbitals, with a frozen core and frozen natural orbitals, in x2c-TZVPPall, and MP2 adds the step to x2c-QZVPPall with diffuse functions, without extrapolating. Whatever the cluster leaves out, such as most of a molecule's binding by dispersion, stays the hybrid's. As a test of the cut, the change from r²SCAN+rVV10 to ωB97M-V in the barrier differs by 0.06 eV between cluster and slab, or 6% of that value.", "zero_point_terms": "They are harmonic, from the vibrations of 11 atoms at and around the reacting bonds, with all the others held.", "warnings": "The optimiser's points go through the program's interface for dynamics, which can warn of a trajectory's energy whenever the search jumps to an unrelated structure. A real change of electronic state at a given structure shows against its single point, and is then listed as a doubt."}, "known_errors": ["Where 17 saddles from the same search were set against experiments, mostly for small molecules on silicon and metals, r²SCAN+rVV10's energy from the gas was off by 0.38 eV on average (70% of their mean size), and too low in 16. Against seven measured activation energies of eliminations from silanes, halodisilanes and germanes in the gas, r²SCAN+rVV10 with zero-point terms was off by 0.18 eV on average (8%), and missed our mark on the changes between like reactions (0.28 eV off, or about 100% of their mean size). On those molecules ωB97M-V (7%) and CCSD(T) (5%) met our marks. The highest step of one atom's removal didn't predict the measured activation energies of eight whole etches of Si and SiO₂, and missed our mark. Three of those, all by halogens or their atoms, had a stage for which no path to a stable product was found, and the other five were off by 0.8 eV on average (about 80%).", "In a random 44 steps with a whole barrier, a harder search from another seed moved that by a mean 0.04 eV (3%), and lowered no highest saddle by over 0.05 eV, but in two it found only a barrier 0.3 or 0.5 eV (5 or 48%) higher. Of eight with a partial or stray path, it lowered one by 1.05 eV (75% of those barriers' mean). Of 11 with no barrier, it gave a saddle in one. ", "Energies are electronic ones, extrapolated to no smearing, with no zero-point, thermal or entropy terms and no spin–orbit coupling. They hold for this slab and coverage, and the slab's size wasn't varied for this case."], "doubts": ["The alloy is one random arrangement, with each layer half Ge and every dimer Si–Ge, whereas Ge gathers at a real face."], "reacting_bonds": {"mechanism_searched": "The reacting Si atom gains F, and the H atom from which it parts gains H. The proton goes by way of H₂O, which takes it and gives up one of its own.", "site_and_mechanism": "by a relay", "bonds_to_form": ["Si49–F81", "O83–H82", "H73–H84"], "bonds_to_break": ["F81–H82", "O83–H84", "Si49–H73"]}, "outcome": "One saddle was found on the path.", "values": [{"quantity": "barrier", "definition": "The energy of the saddle less that of the path's start.", "eV": {"r²SCAN+rVV10": 1.01, "CCSD(T) on a cluster": 1.39, "HSE06-D3(BJ)": 1.13, "rev-vdW-DF2": 0.93, "RPBE": 0.94, "ωB97M-V": 1.3}, "agreement": "The slab's 4 methods with dispersion span 0.37 eV, or 37% of r²SCAN+rVV10's value.", "zero_point_term_to_add_eV": {"r²SCAN+rVV10": -0.07}}, {"quantity": "saddle's energy from the gas", "definition": "The energy of the saddle less that of the reactants apart. It's negative where the saddle lies below the gas's level.", "eV": {"r²SCAN+rVV10": 0.2, "CCSD(T) on a cluster": 0.73, "HSE06-D3(BJ)": 0.45, "rev-vdW-DF2": 0.26, "RPBE": 1.0, "ωB97M-V": 0.57}, "agreement": "The slab's 4 methods with dispersion agree on the sign, and span 0.37 eV, or 185% of r²SCAN+rVV10's value. RPBE, without dispersion, has the same sign as r²SCAN+rVV10.", "zero_point_term_to_add_eV": {"r²SCAN+rVV10": 0.1}}, {"quantity": "reverse barrier", "definition": "The energy of the saddle less that of the path's end.", "eV": {"r²SCAN+rVV10": 1.63, "CCSD(T) on a cluster": 2.07, "HSE06-D3(BJ)": 1.68, "rev-vdW-DF2": 1.6, "RPBE": 1.77, "ωB97M-V": 1.95}, "agreement": "The slab's 4 methods with dispersion span 0.35 eV, or 21% of r²SCAN+rVV10's value.", "zero_point_term_to_add_eV": {"r²SCAN+rVV10": 0.11}}, {"quantity": "largest rise", "definition": "Each method's own largest rise from one state to a later one, between the reactants and the products, among the states that it calculated. In r²SCAN+rVV10 it's from the path's start to the saddle.", "eV": {"r²SCAN+rVV10": 1.01, "CCSD(T) on a cluster": 1.39, "HSE06-D3(BJ)": 1.13, "rev-vdW-DF2": 0.93, "RPBE": 1.0, "ωB97M-V": 1.3}, "agreement": "The slab's 4 methods with dispersion span 0.37 eV, or 37% of r²SCAN+rVV10's value.", "zero_point_term_to_add_eV": {"r²SCAN+rVV10": -0.07}}, {"quantity": "adsorption energy", "definition": "The energy of the path's start less that of the reactants apart. It's negative where the gas binds, before it reacts. Only places near the reacting sites were searched.", "eV": {"r²SCAN+rVV10": -0.8, "CCSD(T) on a cluster": -0.66, "HSE06-D3(BJ)": -0.68, "rev-vdW-DF2": -0.67, "RPBE": 0.05, "ωB97M-V": -0.73}, "agreement": "The slab's 4 methods with dispersion agree on the sign, and span 0.13 eV, or 16% of r²SCAN+rVV10's value. RPBE, without dispersion, has the opposite sign to r²SCAN+rVV10.", "zero_point_term_to_add_eV": {"r²SCAN+rVV10": 0.17}}, {"quantity": "reaction energy", "definition": "The energy of the products apart less that of the reactants apart. It's negative where the step releases energy. The surface after was relaxed from this path's end, and may not be in its lowest form.", "eV": {"r²SCAN+rVV10": -1.04, "CCSD(T) on a cluster": -0.93, "HSE06-D3(BJ)": -0.86, "rev-vdW-DF2": -1.0, "RPBE": -0.87, "ωB97M-V": -0.96}, "agreement": "The slab's 4 methods with dispersion agree on the sign, and span 0.18 eV, or 17% of r²SCAN+rVV10's value. RPBE, without dispersion, has the same sign as r²SCAN+rVV10.", "zero_point_term_to_add_eV": {"r²SCAN+rVV10": -0.12}}, {"quantity": "reaction energy before anything leaves", "definition": "The energy of the path's end less that of the reactants apart.", "eV": {"r²SCAN+rVV10": -1.43, "CCSD(T) on a cluster": -1.34, "HSE06-D3(BJ)": -1.23, "rev-vdW-DF2": -1.34, "RPBE": -0.78, "ωB97M-V": -1.38}, "agreement": "The slab's 4 methods with dispersion agree on the sign, and span 0.20 eV, or 14% of r²SCAN+rVV10's value. RPBE, without dispersion, has the same sign as r²SCAN+rVV10.", "zero_point_term_to_add_eV": {"r²SCAN+rVV10": -0.01}}, {"quantity": "desorption energy of what leaves", "definition": "The energy of the products apart less that of the path's end. It includes the surface's relaxation afterwards, and no barrier to it was searched for.", "eV": {"r²SCAN+rVV10": 0.39, "CCSD(T) on a cluster": 0.41, "HSE06-D3(BJ)": 0.37, "rev-vdW-DF2": 0.34, "RPBE": -0.09, "ωB97M-V": 0.42}, "agreement": "The slab's 4 methods with dispersion agree on the sign, and span 0.08 eV, or 21% of r²SCAN+rVV10's value. RPBE, without dispersion, has the opposite sign to r²SCAN+rVV10.", "zero_point_term_to_add_eV": {"r²SCAN+rVV10": -0.11}}], "rate_constants": {"about": "log₁₀ of rates in s⁻¹ over one saddle at one site, by harmonic transition-state theory. Each takes its method's energies, and r²SCAN+rVV10's quantum vibrations of the atoms that the zero-point terms cover, with those under 50 cm⁻¹ raised to that. The spread is that of the methods with dispersion. It isn't the whole error, since tunnelling, other paths, anharmonic motion and the other atoms' entropy are left out. None is given where a barrier is too low for the theory, or from a molecule that the method binds by under 3kT. They haven't been checked against measurements, and aren't rates of growth or etching.", "tables": [{"of": "From the path's start over the saddle. The molecule can desorb instead, so this doesn't rank gases by how readily they react.", "rates": [{"celsius": 25, "log10_per_second": {"r²SCAN+rVV10": -3.7, "CCSD(T) on a cluster": -10.3, "HSE06-D3(BJ)": -5.8, "rev-vdW-DF2": -2.4, "RPBE": null, "ωB97M-V": -8.8}, "spread_in_decades": 7.9}, {"celsius": 250, "log10_per_second": {"r²SCAN+rVV10": 2.9, "CCSD(T) on a cluster": -0.8, "HSE06-D3(BJ)": 1.8, "rev-vdW-DF2": 3.7, "RPBE": null, "ωB97M-V": 0.1}, "spread_in_decades": 4.5}, {"celsius": 600, "log10_per_second": {"r²SCAN+rVV10": 6.4, "CCSD(T) on a cluster": 4.2, "HSE06-D3(BJ)": 5.7, "rev-vdW-DF2": 6.9, "RPBE": null, "ωB97M-V": 4.7}, "spread_in_decades": 2.7}]}, {"of": "Backwards from the path's end over the saddle. The molecule can desorb instead, so this doesn't rank gases by how readily they react.", "rates": [{"celsius": 25, "log10_per_second": {"r²SCAN+rVV10": -18.8, "CCSD(T) on a cluster": -26.2, "HSE06-D3(BJ)": -19.6, "rev-vdW-DF2": -18.3, "RPBE": null, "ωB97M-V": -24.2}, "spread_in_decades": 7.9}, {"celsius": 250, "log10_per_second": {"r²SCAN+rVV10": -7.0, "CCSD(T) on a cluster": -11.3, "HSE06-D3(BJ)": -7.5, "rev-vdW-DF2": -6.7, "RPBE": null, "ωB97M-V": -10.1}, "spread_in_decades": 4.6}, {"celsius": 600, "log10_per_second": {"r²SCAN+rVV10": -1.0, "CCSD(T) on a cluster": -3.5, "HSE06-D3(BJ)": -1.3, "rev-vdW-DF2": -0.8, "RPBE": null, "ωB97M-V": -2.8}, "spread_in_decades": 2.7}]}]}, "notes": ["A separate search over sites and conformers found no product of this equation alone that lies more than 0.05 eV below this path's."], "states": {"about": "All of these are r²SCAN+rVV10's, unless a key names another method. An atom's number is its place in the cell, and a bonded neighbour is any atom within about 1.3 times the sum of the covalent radii, which at a saddle can be a mere contact. Energies count from the surface before the step, with any arriving gas far away. An imaginary wavenumber is from DFT's curvature along a direction that the optimiser's model gave, so its size is a lower limit. Stiff vibrations are the harmonic ones above 1300 cm⁻¹, of the atoms around the reacting bonds alone. Bader's charges are left out where their basins were doubtful, and on a slab with covalent bonds between like atoms, where their signs can mislead. Löwdin's are on another scale, and are too positive by the electrons that their orbitals miss, as their mean shows. A slab's gap and edges are those of the whole thin slab at its k-points, surface states and underside included, so they aren't the material's own. Those points omit Γ, so they can overstate even the slab's gap, and serve only to compare states. Where a molecule has no bound empty level, its LUMO is a state of its box. The dipole is the whole cell's, and is positive where its positive end is on top.", "in_order": [{"state": "the surface before the step", "is": "a minimum", "lengths_Å": {"Si49–H73": 1.49}, "stiff_vibrations_per_cm": [2055, 2159], "bonded_neighbours_Å": {"Si49": "H73 1.49, Si42 2.36, Ge41 2.40, Ge52 2.45", "H73": "Si49 1.49"}, "loewdin_charges_e": {"Si49": 0.2, "H73": -0.04, "mean of all atoms": 0.03}, "gap_eV": {"r²SCAN+rVV10": 1.68, "HSE06-D3(BJ)": 2.07}, "band_edges_from_the_vacuum_eV": {"r²SCAN+rVV10": {"highest_filled": -5.06, "lowest_empty": -3.38}, "HSE06-D3(BJ)": {"highest_filled": -5.27, "lowest_empty": -3.2}}, "dipole_e_Å": 0.01}, {"state": "the first arriving gas", "is": "a molecule of HF", "lengths_Å": {"F81–H82": 0.92}, "stiff_vibrations_per_cm": [4095], "bonded_neighbours_Å": {"F81": "H82 0.92", "H82": "F81 0.92"}, "loewdin_charges_e": {"F81": -0.46, "H82": 0.53, "mean of all atoms": 0.04}, "homo_lumo_gap_eV": {"r²SCAN+rVV10": 9.73, "HSE06-D3(BJ)": 10.74}}, {"state": "the second arriving gas", "is": "a molecule of H₂O", "lengths_Å": {"O83–H84": 0.96}, "stiff_vibrations_per_cm": [1643, 3811, 3912], "bonded_neighbours_Å": {"O83": "H84 0.96, H85 0.96", "H84": "O83 0.96"}, "loewdin_charges_e": {"O83": -0.73, "H84": 0.43, "mean of all atoms": 0.04}, "homo_lumo_gap_eV": {"r²SCAN+rVV10": 7.22, "HSE06-D3(BJ)": 7.97}}, {"state": "the path's start", "is": "a minimum", "energy_eV": -0.8, "lengths_Å": {"Si49–F81": 2.77, "O83–H82": 1.51, "H73–H84": 2.9, "F81–H82": 0.98, "O83–H84": 0.97, "Si49–H73": 1.49}, "stiff_vibrations_per_cm": [1632, 2049, 2175, 2968, 3651, 3719], "bonded_neighbours_Å": {"Si49": "H73 1.49, Si42 2.37, Ge41 2.40, Ge52 2.43", "H73": "Si49 1.49", "F81": "H82 0.98", "H82": "F81 0.98", "O83": "H85 0.97, H84 0.97", "H84": "O83 0.97"}, "loewdin_charges_e": {"Si49": 0.24, "H73": -0.05, "F81": -0.48, "H82": 0.45, "O83": -0.64, "H84": 0.42, "mean of all atoms": 0.03}, "gap_eV": {"r²SCAN+rVV10": 1.67, "HSE06-D3(BJ)": 2.07}, "dipole_e_Å": 0.04}, {"state": "the saddle", "is": "a saddle", "energy_eV": 0.2, "lengths_Å": {"Si49–F81": 1.76, "O83–H82": 0.99, "H73–H84": 1.12, "F81–H82": 1.73, "O83–H84": 1.14, "Si49–H73": 1.62}, "angles_deg": {"H82–F81–Si49": 110, "H73–Si49–F81": 85, "F81–H82–O83": 130, "H84–O83–H82": 95, "O83–H84–H73": 169, "Si49–H73–H84": 114}, "imaginary_wavenumber_per_cm": 268, "stiff_vibrations_per_cm": [1387, 1572, 1604, 1863, 1995, 3338, 3353], "bonded_neighbours_Å": {"Si49": "H73 1.62, F81 1.76, Si42 2.36, Ge41 2.40, Ge52 2.60", "H73": "Si49 1.62", "F81": "Si49 1.76", "H82": "O83 0.99", "O83": "H85 0.99, H82 0.99, H84 1.14", "H84": "O83 1.14"}, "loewdin_charges_e": {"Si49": 0.6, "H73": -0.14, "F81": -0.54, "H82": 0.45, "O83": -0.51, "H84": 0.34, "mean of all atoms": 0.03}, "gap_eV": {"r²SCAN+rVV10": 1.65, "HSE06-D3(BJ)": 2.05}, "dipole_e_Å": 0.28}, {"state": "the path's end", "is": "a minimum", "energy_eV": -1.43, "lengths_Å": {"Si49–F81": 1.63, "O83–H82": 0.97, "H73–H84": 0.74, "F81–H82": 1.95, "O83–H84": 4.01, "Si49–H73": 4.08}, "stiff_vibrations_per_cm": [1643, 2058, 3743, 3847, 4413], "bonded_neighbours_Å": {"Si49": "F81 1.63, Si42 2.36, Ge41 2.39, Ge52 2.45", "H73": "H84 0.74", "F81": "Si49 1.63", "H82": "O83 0.97", "O83": "H85 0.96, H82 0.97", "H84": "H73 0.74"}, "loewdin_charges_e": {"Si49": 0.7, "H73": 0.03, "F81": -0.47, "H82": 0.41, "O83": -0.72, "H84": 0.04, "mean of all atoms": 0.03}, "gap_eV": {"r²SCAN+rVV10": 1.61, "HSE06-D3(BJ)": 2.01}, "dipole_e_Å": 0.0}, {"state": "the surface after the step", "is": "a minimum", "lengths_Å": {"Si49–F81": 1.61}, "stiff_vibrations_per_cm": [2059], "bonded_neighbours_Å": {"Si49": "F81 1.61, Si42 2.36, Ge41 2.39, Ge52 2.45", "F81": "Si49 1.61"}, "loewdin_charges_e": {"Si49": 0.73, "F81": -0.47, "mean of all atoms": 0.03}, "gap_eV": {"r²SCAN+rVV10": 1.62, "HSE06-D3(BJ)": 2.02}, "band_edges_from_the_vacuum_eV": {"r²SCAN+rVV10": {"highest_filled": -5.23, "lowest_empty": -3.61}, "HSE06-D3(BJ)": {"highest_filled": -5.45, "lowest_empty": -3.43}}, "dipole_e_Å": -0.1}, {"state": "the first leaving gas", "is": "a molecule of H₂", "lengths_Å": {"H73–H84": 0.74}, "stiff_vibrations_per_cm": [4429], "bonded_neighbours_Å": {"H73": "H84 0.74", "H84": "H73 0.74"}, "loewdin_charges_e": {"H73": 0.04, "H84": 0.04, "mean of all atoms": 0.04}, "homo_lumo_gap_eV": {"r²SCAN+rVV10": 10.91, "HSE06-D3(BJ)": 11.48}}, {"state": "the second leaving gas", "is": "a molecule of H₂O", "lengths_Å": {"O83–H82": 0.96}, "stiff_vibrations_per_cm": [1642, 3811, 3915], "bonded_neighbours_Å": {"H82": "O83 0.96", "O83": "H85 0.96, H82 0.96"}, "loewdin_charges_e": {"H82": 0.43, "O83": -0.73, "mean of all atoms": 0.04}, "homo_lumo_gap_eV": {"r²SCAN+rVV10": 7.22, "HSE06-D3(BJ)": 7.97}}]}, "structures": {"about": "Positions in Å of the reacting groups and the atoms that hold them, with the vacuum along +z. The minima and saddles are r²SCAN+rVV10's. The slab is periodic in its plane, so two bonded atoms may be printed a cell apart.", "the path's start": "Ge41 4.25 4.08 13.97; Si42 6.99 6.81 13.85; Si49 6.11 5.03 15.14; Ge52 7.82 3.29 15.13; H73 5.91 5.35 16.58; F81 4.12 6.88 15.66; H82 4.67 7.45 16.22; O83 5.58 8.35 17.03; H84 6.51 8.18 16.85; H85 5.45 9.29 16.82", "the saddle": "Ge41 4.22 4.05 13.95; Si42 7.00 6.84 13.81; Si49 5.86 5.30 15.18; Ge52 7.66 3.42 15.16; H73 6.38 5.36 16.71; F81 4.63 6.43 15.72; H82 5.32 7.55 16.84; O83 6.09 7.45 17.47; H84 6.31 6.38 17.16; H85 6.85 7.96 17.09", "the path's end": "Ge41 4.21 4.07 13.94; Si42 6.99 6.85 13.85; Si49 6.08 5.04 15.07; Ge52 7.79 3.30 15.15; H73 8.63 5.53 18.21; F81 5.69 5.48 16.59; H82 5.45 7.40 16.78; O83 5.45 8.33 16.50; H84 7.91 5.69 18.26; H85 6.31 8.66 16.77"}, "run_times": ["search for the step's paths with the learned potential PET-MAD and D3(BJ) (85 atoms): 1,070 s on 16 vCPUs (Intel Xeon).", "starts for a second search with the learned potential PET-MAD and D3(BJ) (85 atoms): 149 s on 8 vCPUs (Intel Xeon).", "searches for saddles and their ends with a learned potential, and not DFT (85 atoms): 79 s on one shared H100.", "single points on a second search's paths with the learned potential PET-MAD and D3(BJ) (85 atoms): 34 s on 4 vCPUs (Intel Xeon).", "r²SCAN+rVV10 relaxation, with the learned potential PET-MAD choosing the steps, 9 runs (80 to 85 atoms): 44 to 370 s each on 16 vCPUs (AMD EPYC, Intel Xeon).", "r²SCAN+rVV10 single point, with a search for lower electronic states, 12 runs (80 to 85 atoms): 79 to 270 s each on 16 vCPUs (AMD EPYC, Intel Xeon, Intel Xeon 6975P-C).", "r²SCAN+rVV10 relaxation of a molecule in the DFT code, with the learned potential PET-MAD choosing the steps, 4 runs (2 to 3 atoms): 11 to 20 s each on 8 vCPUs (AMD EPYC).", "r²SCAN+rVV10 single point of a molecule in the DFT code, with a search for lower electronic states, 4 runs (2 to 3 atoms): 12 to 29 s each on 8 vCPUs (AMD EPYC).", "r²SCAN+rVV10 search for saddles and their ends in the DFT code, with the learned potential PET-MAD choosing the steps (85 atoms): 2,601 s on 16 vCPUs (AMD EPYC).", "search for the lowest product with the learned potential PET-MAD and D3(BJ), 2 runs (82 to 85 atoms): 81 to 108 s each on 16 vCPUs (AMD EPYC).", "first guesses at the step's saddles with the learned potential PET-MAD and D3(BJ) (82 atoms): 222 s on 16 vCPUs (AMD EPYC).", "relaxations with a learned potential, and not DFT (80 atoms): 13 s on one shared H100.", "checks of the proposed structures with the learned potential PET-MAD and D3(BJ) (82 atoms): 21 s on 8 vCPUs (AMD EPYC).", "rev-vdW-DF2 single point of a molecule in the DFT code, with a search for lower electronic states, 4 runs (2 to 3 atoms): 9 to 25 s each on 8 vCPUs (AMD EPYC, Intel Xeon).", "RPBE single point of a molecule in the DFT code, with a search for lower electronic states, 4 runs (2 to 3 atoms): 6 to 11 s each on 8 vCPUs (AMD EPYC, Intel Xeon).", "HSE06-D3(BJ) single point of a molecule in the DFT code, with a search for lower electronic states, 4 runs (2 to 3 atoms): 12 to 21 s each on 8 vCPUs (AMD EPYC, Intel Xeon).", "ωB97M-V single point of a molecule in the DFT code, with a search for lower electronic states, 4 runs (2 to 3 atoms): 30 to 76 s each on 8 vCPUs (AMD EPYC, Intel Xeon).", "rev-vdW-DF2 single point, with a search for lower electronic states (80 atoms): 51 s on 16 vCPUs (AMD EPYC).", "RPBE single point, with a search for lower electronic states (80 atoms): 43 s on 16 vCPUs (AMD EPYC).", "HSE06-D3(BJ) single point, with a search for lower electronic states (80 atoms): 24 s on one H200.", "ωB97M-V single point, with a search for lower electronic states (80 atoms): 52 s on one H200.", "rev-vdW-DF2 single points on 4 structures in the DFT code, with a search for lower electronic states (85 atoms): 236 s on 16 vCPUs (AMD EPYC).", "RPBE single points on 4 structures in the DFT code, with a search for lower electronic states (85 atoms): 245 s on 16 vCPUs (AMD EPYC).", "HSE06-D3(BJ) single points on 4 structures in the DFT code, with a search for lower electronic states (85 atoms): 67 s on one H200.", "ωB97M-V single points on 4 structures in the DFT code, with a search for lower electronic states (85 atoms): 222 s on one H200.", "r²SCAN+rVV10 force constants by finite differences in the DFT code, 5 runs (80 to 85 atoms): 298 to 802 s each on 16 vCPUs (AMD EPYC).", "r²SCAN+rVV10 force constants by finite differences in the DFT code, 4 runs (2 to 3 atoms): 25 to 63 s each on 8 vCPUs (AMD EPYC, Intel Xeon).", "single points of a molecule or a capped cluster in HSE06-D3(BJ), ωB97M-V, r²SCAN+rVV10, in a triple-zeta basis, in the DFT code, 9 runs (2 to 19 atoms): 2 to 16 s each on 8 vCPUs (AMD EPYC, Intel Xeon).", "CCSD(T) of a molecule or a capped cluster in a triple-zeta basis, with MP2 in a quadruple-zeta one, in the DFT code, 5 runs (14 to 19 atoms): 26 to 70 s each on 16 vCPUs (AMD EPYC).", "CCSD(T) of a molecule or a capped cluster in a triple-zeta basis, with MP2 in a quadruple-zeta one, in the DFT code, 4 runs (2 to 3 atoms): 2 to 4 s each on 8 vCPUs (AMD EPYC)."]}